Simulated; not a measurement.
{"formula": "Fr2Fe3S4", "space_group": "Ibam", "property": "electric field gradients and quadrupole couplings", "method": {"name": "r²SCAN+rVV10", "program": "dft", "known_error": "In our tests on 74 crystals, none a known magnet or with a U, 83 quadrupole couplings lay typically 10% from the measured ones, but small ones can be far off, and in four salts with nearly degenerate d orbitals Fe's Mössbauer splittings were mostly 1.6 to 3 times too large."}, "notes": ["The gradients are for atoms at rest. Vzz is the tensor's principal value of largest size. A coupling is the size of eQVzz/h, for the isotope's tabulated quadrupole moment Q (Stone, IAEA, INDC(NDS)-0833, 2021). A site's number counts its element's sites in the structure's order.", "We haven't compared a gradient at Fr with measurement, so the known error doesn't cover it.", "The gradients are those of the magnetic state, whose order, uneven filling of the orbitals or slight distortion can give a site a gradient or an asymmetry that the structure's symmetry forbids. Where it makes a site's atoms differ, the largest is given. An NQR line leaves out the hyperfine field of that order, which would split it.", "The values leave out spin–orbit coupling.", "The remaining notes are on the crystal's structure and ground state.", "Nearly all the compounds of Fr from which the hull is built are copies of like elements' compounds, so a missing competing phase is likelier than usual.", "r²SCAN's large moments can open a gap in a chalcogenide or pnictide of Fe, Co or Ni that is really a metal, as FeSe is, though a real gap may also be over twice as wide.", "r²SCAN+rVV10 can choose the wrong magnetic order, or give one to a crystal that really has none.", "r²SCAN puts the magnetic metals Cr, Fe and Co too low in energy beside many of their compounds, so this crystal's energy above the hull may be too high."], "caution": "The crystal's structure or ground state is in some doubt; see the notes after the results.", "structure": {"cell": {"a": 5.601, "b": 11.302, "c": 14.124}, "sites": [["Fr", "8j", 0.2403, 0.378, 0], ["Fe", "4a", 0, 0, 0.25], ["Fe", "8g", 0, 0.2578, 0.25], ["S", "16k", 0.2336, 0.1297, 0.1617]], "relaxed_in": "r²SCAN+rVV10", "starting_structure": "a guess, made by putting other elements into another crystal's structure, with its cell estimated from like compounds, by learned potentials and a fit to DFT's volumes"}, "values": {"sites": {"Fr": {"Vzz_1e21_V_per_m2": -18.3, "asymmetry": 0.12}, "Fe1": {"Vzz_1e21_V_per_m2": -12.4, "asymmetry": 0.57}, "Fe2": {"Vzz_1e21_V_per_m2": -3.97, "asymmetry": 0.59}, "S": {"Vzz_1e21_V_per_m2": -2.67, "asymmetry": 0.67, "Vzz_axis": "at 86° to its shortest bond (to Fe)", "isotope": "33S", "quadrupole_coupling_size_MHz": 4.47, "highest_NQR_line_MHz": 2.4}}}, "ground_state": {"method": "r²SCAN+rVV10", "program": "dft", "energy_above_hull_meV_per_atom": 18, "magnetic_order": "antiferromagnetic", "kind_of_order_is_decided_in_this_method": false}, "notes_on_the_results": {"notes": ["By Löwdin's projections, S's p orbital along the axis of Vzz holds 1.74 electrons, and the two across it 1.66 each on average. These counts move charge from anions to cations, so they compare only between sites with like neighbours, and to about 0.03 electron. In our tests an imbalance of under 0.2 electron followed the gradient poorly.", "The remaining notes are on the crystal's structure and ground state.", "The magnetic order is undecided, since the lowest states are too close to rank with confidence."]}, "run_times": {"this_property": ["r²SCAN+rVV10 single point with electric field gradients (36 atoms, 40 k-points, spin-polarised): 2.4 min on 16 vCPUs (Intel Xeon).", "r²SCAN+rVV10 single point (36 atoms, 40 k-points, spin-polarised): 2.6 min on 16 vCPUs (Intel Xeon).", "Together these used 80 vCPU-minutes."]}}